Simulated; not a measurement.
{"material": "amorphous Y₆₃Sc₂₁Zr₉Hf₇ oxynitride with 25% N", "nominal_atomic_percent": {"Hf": 2.91, "N": 14.6, "O": 43.81, "Sc": 8.73, "Y": 26.2, "Zr": 3.74}, "how_its_cells_were_made": "The learned potential PET-MAD-S 1.6 cooled 6 melts of about 100 atoms (starting temperature 3900 to 4200 K) at 86 to 270 K/ps, with its pressure corrected to DFT's, to 45% of their starting temperature, and then to 300 K in a few ps. VASP, in r²SCAN+rVV10 without spin, then relaxed each glass's atoms and volume at 0 K. Springs kept the hot anions from pairing. So fast a quench leaves more disorder than a real glass has, and the composition may really crystallise or unmix.", "cells": 6, "density": {"method": "The volume that VASP's r²SCAN+rVV10 gave after the learned potential's quench.", "known_error": "It was 4% from the measured density (root mean square) in 45 oxide glasses and dense films.", "g_per_cm3": 5.21}, "thermal_conductivity": {"method": "Calculated by the harmonic theory of Allen and Feldman, in r²SCAN+rVV10 without spin, by our plane-wave PAW DFT code. That relaxed each cell's atoms again at its volume, to 0.003 eV/Å, and found its force constants by perturbation theory, at 500 eV and Γ. They were interpolated to 4×4×4 wavevectors, with the long-ranged forces of the Born charges. A mode's diffusivity sums its couplings to the others by the heat flux, and we gave that sum's delta function a Gaussian's standard deviation of 1 to 1.1 meV, which is four spacings of the lower half of the modes. The modes have Bose–Einstein statistics, and the structure is frozen at every temperature. Anharmonicity, the long free paths of sound waves, any electrons' heat and a film's interfaces are left out.", "known_error": "It usually reads low, and it failed its check on films. For about 55 bulk oxide glasses at room temperature, it gave a median 0.8 of the measured value, and 0.65 to 1.1 for eight in ten. About a quarter of those were measured as diffusivities, which we multiplied by our own heat capacities. For 19 oxide and nitride films the median was 0.8 too, but that range was 0.5 to 1.6, and it predicted the changes between one laboratory's films no better than assuming none. In–Zn and In–Ga–Zn oxides read 0.45 to 0.75, and no oxide of Hf or Zr could be checked. Other temperatures are nearly unchecked, and the cold values can be much lower still, as Si₃N₄'s was at 100 K.", "numerical_tests": "In tests on three to fourteen oxide cells each, other k-points, a higher cutoff or HSE06 moved the value at 300 K by under 2%. Twice the atoms moved Al₂O₃'s by 2%, and SiO₂'s by −1 ± 8%. VASP's force constants, with our own sum, agreed within 3% in two cells.", "cautions": ["Some of these results are doubtful; see the notes after them."], "at_300_k_w_per_m_k": 0.906, "its_standard_error_over_the_cells": 0.02, "by_cell_at_300_k_w_per_m_k": {"1": 0.885, "2": 0.96, "3": 0.873, "4": 0.931, "5": 0.938, "6": 0.852}, "thermal_diffusivity_at_300_k_mm2_per_s": 0.396, "by_temperature_w_per_m_k": {"100 K": 0.479, "150 K": 0.654, "200 K": 0.773, "250 K": 0.853, "300 K": 0.906, "400 K": 0.971, "500 K": 1.0, "600 K": 1.03}, "notes_on_the_results": {"cautions": ["In cells 1 and 3, the Bragg reflections are near or over our limit for a glass, so there may be some crystalline order.", "In cell 3, some interpolated modes away from Γ are imaginary, and are left out."]}}, "minimum_thermal_conductivity": {"method": "Cahill and Pohl's formula, for comparison, with the speeds of sound from Voigt's averages of VASP's r²SCAN+rVV10 elastic constants. For those a learned potential proposed how the ions follow a strain.", "known_error": "For about 75 oxides and nitrides, the value at 300 K was a median 1.0 times the measured one, and 0.7 to 1.6 for eight in ten. Such cells' Young's moduli average about a fifth under the measured ones, so the speeds are probably a tenth low.", "longitudinal_and_transverse_speeds_km_per_s": [5.57, 2.89], "at_300_k_w_per_m_k": 0.94, "at_high_temperature_w_per_m_k": 1.1}, "thermodynamics": {"method": "Our harmonic sums over the same r²SCAN+rVV10 modes of our DFT code, at constant volume.", "known_error": "They weren't checked against measurements. They leave out anharmonicity, expansion, the glass transition and the configurational entropy.", "heat_capacity_j_per_g_k": {"100 K": 0.182, "150 K": 0.28, "200 K": 0.353, "250 K": 0.404, "300 K": 0.439, "400 K": 0.482, "500 K": 0.506, "600 K": 0.519}, "vibrational_entropy_at_300_k_j_per_k_and_mole_of_atoms": 20.7, "zero_point_energy_mev_per_atom": 61.8}, "vibrations": {"method": "Our sums over the same harmonic r²SCAN+rVV10 modes and Allen–Feldman diffusivities of our DFT code, with the cells pooled. A participation ratio is 1 where all atoms share a mode's energy equally.", "known_error": "They weren't checked against measurements. In four cells of various glasses, VASP's wavenumbers agreed within about 5 cm⁻¹ (root mean square). So small a cell describes the lowest band poorly, and overstates a localised mode's participation ratio.", "columns": ["per cent of the modes", "their mean diffusivity in mm²/s", "per cent of the conductivity at 300 K", "their mean participation ratio at Γ", "per cent of the infrared intensity at Γ, by the Born charges of every cell"], "by_wavenumber_per_cm": {"0 to 50": [1.3, 1.271, 5.4, 0.2, 0.1], "50 to 100": [6.5, 0.664, 13.5, 0.28, 1.1], "100 to 150": [10.4, 0.534, 17.1, 0.3, 1.9], "150 to 200": [10.3, 0.472, 14.6, 0.34, 4.0], "200 to 250": [9.4, 0.393, 10.7, 0.39, 7.4], "250 to 300": [9.4, 0.311, 8.1, 0.41, 11.8], "300 to 350": [9.1, 0.282, 6.8, 0.38, 14.5], "350 to 400": [8.8, 0.294, 6.4, 0.36, 16.9], "400 to 450": [8.7, 0.277, 5.5, 0.33, 14.5], "450 to 500": [7.1, 0.265, 4.0, 0.3, 11.1], "500 to 550": [5.3, 0.272, 2.8, 0.27, 6.2], "550 to 600": [4.6, 0.286, 2.3, 0.29, 3.8], "600 to 650": [3.8, 0.269, 1.6, 0.24, 2.4], "650 to 700": [2.5, 0.259, 0.9, 0.17, 1.9], "700 to 750": [1.9, 0.169, 0.4, 0.08, 1.5], "750 to 800": [0.7, 0.039, 0.0, 0.04, 0.6], "800 to 850": [0.2, 0.028, 0.0, 0.03, 0.2]}}, "dielectric_response": {"method": "Perturbation theory in r²SCAN+rVV10 by our DFT code, on a shifted 2×2×2 mesh, with the ions' part from the harmonic modes at Γ. One soft mode can dominate that part in a cell, so these are medians over every cell.", "known_error": "These weren't themselves checked against measurements. In 356 oxide cells both constants were a median 2% above those of a method in VASP, whose static constant erred by about 25% against measured oxides. That one was 1.6 to 1.8 times too high for five of nine films with much La or Zr, and only 0.4 to 0.6 of the four highest measured constants, those of Nb₂O₅, SrTa₂O₆, LaLuO₃ and a bismuth borate.", "electronic_dielectric_constant": 4.76, "static_dielectric_constant": 21.1, "mean_born_charges_e": {"Hf": 4.43, "N": -3.09, "O": -2.55, "Sc": 3.47, "Y": 3.69, "Zr": 4.53}}, "notes_on_the_results": {"remarks": ["2 of the 6 melts showed Bragg peaks at first, and ended amorphous only when cooled again, faster."]}, "run_times": ["r²SCAN+rVV10 relaxation, perturbation theory with a field and Allen–Feldman sums in our DFT code, 6 runs (96 to 101 atoms): 547 to 792 s each on 16 vCPUs (AMD EPYC)."]}